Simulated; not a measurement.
{"formula": "Sr2BeUS5", "space_group": "Cmc2_1", "property": "effective masses", "method": {"name": "r²SCAN without spin–orbit coupling or phonons, as the bare bands' conductivity masses, averaged over each edge's carriers at 300 K", "program": "The DFT code and BoltzTraP2 26.3.1"}, "notes": ["A carrier's mass is the harmonic mean over directions.", "The distance to the next band is the least at one k-point, among the states within 0.1 eV of the edge.", "The moments are held in their order, which a real crystal may have lost at 300 K. Another order, even of nearly the same energy, can halve or double a heavy mass.", "Values are capped at 50 mₑ. A heavier mass is only rough, and the interpolation's noise can make it far too light.", "In reality an actinide's 5f bands are much changed by spin–orbit coupling and by correlation, which are left out, so the figures for any edge that is made of them are only a rough guide.", "The remaining notes are on the crystal's structure and ground state.", "A partly filled 5f shell has several states in r²SCAN, and a calculation can end in one that is up to 0.1 eV per atom above the lowest, with another gap and another ranking of the magnetic orders.", "The ground state's moments on uranium are the spins alone, without the orbital moments that spin–orbit coupling brings. The real moments on uranium, and their order, may be quite different, or they may vanish.", "r²SCAN puts the filled 5f levels of uranium too high and the empty ones too low, so the real gap may be much wider than r²SCAN's.", "The ground state's band edges weren't searched for again with spin–orbit coupling, so its gap with that may be too wide. The ground state's two gaps alone don't show whether spin–orbit coupling has inverted the bands.", "With spin–orbit coupling a gap in r²SCAN is usually too narrow, unless the bands are inverted, so it needn't be nearer the real one than the gap without.", "r²SCAN can choose the wrong magnetic order, or give one to a crystal that really has none."], "caution": "Some of these results are doubtful; see the notes after them.", "values": {"electron_mass_mₑ": 12, "electron_masses_by_direction_mₑ": {"along a": 4.0, "along c": "over 50", "along b": "over 50"}, "electron_density_of_states_mass_mₑ": 9.8, "effective_density_of_conduction_states_at_300_K_per_cm3": 7.7e+20, "distance_to_the_next_conduction_band_of_its_spin_eV": 0.0, "hole_mass_mₑ": 1.4, "hole_masses_by_direction_mₑ": {"along a": 0.52, "along c": 5.1, "along b": "over 50"}, "hole_density_of_states_mass_mₑ": 2.4, "effective_density_of_valence_states_at_300_K_per_cm3": 9.3e+19, "distance_to_the_next_valence_band_of_its_spin_eV": 0.0}, "structure": {"cell": {"a": 3.984, "b": 17.091, "c": 12.429}, "sites": [["Sr", "4a", 0, 0.1123, 0], ["Sr", "4a", 0, 0.1174, 0.3501], ["Be", "4a", 0, 0.4405, 0.2734], ["U", "4a", 0, 0.194, 0.6608], ["S", "4a", 0, 0.0393, 0.6842], ["S", "4a", 0, 0.3001, 0.0126], ["S", "4a", 0, 0.3165, 0.3131], ["S", "4a", 0, 0.3479, 0.6737], ["S", "4a", 0, 0.4996, 0.4142]], "relaxed_in": "r²SCAN", "starting_structure": "a calculated one from the Alexandria database"}, "ground_state": {"method": "r²SCAN", "program": "dft", "energy_above_hull_meV_per_atom": 57, "magnetic_order": "antiferromagnetic", "kind_of_order_is_decided_in_this_method": false}, "notes_on_the_results": {"notes": ["Electrons: 4.05 mₑ along a, 300 along c and 650 along b, with a harmonic mean of 11.9. Their density-of-states mass, with all bands and valleys, is 9.80 mₑ. Two bands of one spin meet at the edge, to within 5 meV.", "Holes: 0.52 mₑ along a, 5.13 along c and over 73000 along b, with a harmonic mean of 1.41. Their density-of-states mass, with all bands and valleys, is 2.40 mₑ. At the edge's own wavevector, the next band of its spin lies 0.10 eV lower. Among the states within 0.1 eV of the edge, that vertical distance falls to zero.", "HSE06 puts a band edge in another valley, so the masses may differ from these.", "The gap of these bands, 0.45 eV, is well under HSE06's, 1.89, so their edges may be other states than the real ones, or have other shapes.", "The magnetic cell is twice as large as the crystal's primitive cell. That folds the bands, so the next band can be the same one, brought from another wavevector.", "The remaining notes are on the crystal's structure and ground state.", "The magnetic order is undecided, since the lowest states are too close to rank with confidence."], "on_the_method": {"known_error": "We have no test on magnets or on bands as narrow as its electrons', whose masses depend strongly on the functional, and whose real carriers often hop as small polarons."}}, "run_times": {"this_property": ["r²SCAN single point with band energies, 6 runs (36 atoms, 60 k-points, spin-polarised): from 69 s (bands at 2 k-points) to 24 min (bands at 320 k-points) on 16 vCPUs, summing to 42 min.", "BoltzTraP2, band interpolation and Boltzmann transport (36 atoms, 18 bands, 163 irreducible k-points): 5 s on 4 vCPUs (AMD EPYC).", "Together these used 11 vCPU-hours."]}}